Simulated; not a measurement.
{"formula": "CaMg6Ag4", "space_group": "P-6m2", "property": "optical response and colour of a metal", "method": {"name": "r²SCAN", "program": "dft", "known_error": "In our tests on 21 metals, its reflectance near 633 nm missed the measured one by 4 percentage points in the median, but by 19 to 28 in copper, TiN and AuAl₂, and in an earlier test by 38 in VN."}, "notes": ["The spectrum is that of independent particles, without local fields or spin–orbit coupling. The free electrons' damping isn't calculated, but taken as 0.1 eV. The transitions between bands are smeared by 0.1 eV, and their lifetimes, which would smooth peaks and dips, are left out.", "A reflectance is a flat surface's at normal incidence, and the colour is that of its mirror reflection in daylight. They and ε are means over polarisations. The film is free-standing and has that mean ε, and the sunlight is AM1.5G. The sphere is far smaller than the wavelength, and a value for a range is a mean over photon energy.", "r²SCAN puts the filled d bands of Ag too high, so any transitions from them begin too low, in a true metal by some tenths of an eV.", "The lowest plasmon is taken as the first energy at which ε₁ rises through zero with an ε₂ under 2, or under 5 if that zero is sharp. The strongest peak of energy loss can lie far higher. Over 8 eV ε₁ often grazes zero, so the plasmon can be many eV wide, and another zero could have counted. Its energy hasn't been tested against measurement."], "structure": {"cell": {"a": 7.852, "c": 4.433}, "sites": [["Ca", "1a", 0, 0, 0], ["Mg", "3j", 0.5329, 0.4671, 0], ["Mg", "3k", 0.2003, 0.7997, 0.5], ["Ag", "1c", "1/3", "2/3", 0], ["Ag", "3k", 0.7938, 0.2062, 0.5]], "relaxed_in": "r²SCAN", "starting_structure": "a calculated one from the Alexandria database"}, "values": {"unscreened_plasma_energy_of_free_electrons_eV": 5.57, "least_unscreened_plasma_energy_over_polarisations_eV": 4.78, "polarisation_of_plasmon_and_onset": "along c", "lowest_plasmon_eV": 8.78, "interband_onset_eV": null, "reflectance_percent": {"450 nm": 73, "550 nm": 79, "633 nm": 85, "650 nm": 86}, "permittivity_at_633_nm": {"ε1": -17, "ε2": 6.6}, "interband_ε2": {"0.5 eV": 162, "0.75 eV": 73, "1 eV": 32, "1.25 eV": 18, "1.5 eV": 12, "2 eV": 6.1, "3 eV": 5.0, "5 eV": 2.2}, "plasmonic_quality_−ε1/ε2_at_633_nm": 2.6, "colour_CIELAB": {"L*": 91, "a*": 2, "b*": 6, "C*": 6}, "sunlight_absorbed_by_an_opaque_piece_percent": 16, "daylight_through_a_10_nm_film_percent": 40, "width_of_hyperbolic_range_eV": 0.0, "absorption_of_a_small_sphere_in_water_um2_per_um3": {"400 to 700 nm": 21, "700 to 1350 nm": 1.6}, "mean_interband_ε2_from_800_to_2500_nm": 50}, "ground_state": {"method": "r²SCAN", "program": "dft", "energy_above_hull_meV_per_atom": 43, "magnetic_order": "none"}, "notes_on_the_results": {"notes": ["The free electrons' plasma energy is 5.57 eV (4.8 across c and 6.9 along c). The plasmon is given for light polarised along c, where the crystal conducts best. With the transitions between bands, the lowest plasmon lies at 8.78 eV, where that polarisation's ε₁ rises through zero and ε₂, with the free electrons' part, is 0.93.", "For light polarised along c, the ε₂ of the transitions between bands is already over 1 at 0.3 eV, the lowest energy that is looked at, so no onset is given. A clear window, in which it stays under 1 just above the plasmon, is looked for only where the plasmon lies under 5 eV.", "At 633 nm, depending on the polarisation, it reflects 83% across c and 91% along c, a contrast of 8 points.", "Between 0.5 and 5 eV, a small sphere of it in water absorbs with its most prominent peak at 4.56 eV, where its cross-section for each volume is 206 μm² per μm³ and ε is −2.8 + 2.0i for the polarisation that absorbs most. The sphere's plasmon needs ε₁ near −3.5 and a small ε₂."]}, "run_times": {"this_property": ["r²SCAN single point with independent-particle optics (11 atoms, 360 k-points, 150 bands, k·p interpolation between the k-points): 2.0 min on 4 vCPUs (AMD EPYC)."]}}